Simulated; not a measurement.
{"formula": "MoP", "space_group": "P-6m2", "property": "lattice thermal conductivity", "of": {"temperature_K": 300}, "method": {"name": "the phonons' Boltzmann equation with three-phonon, four-phonon and isotope scattering but none by electrons, and wave-like tunnelling between branches, on forces from r²SCAN", "program": "The DFT code, phono3py 4.13 and FourPhonon 1.3, with our own scripts for the force constants", "known_error": "In our test on six metals, against the lattice's part in published calculations that have the electrons' scattering, three came within 15% and three were about 2 to 4 times too high, and four carbides and nitrides that we checked for their high values were 4 to 9 times too high."}, "notes": ["The conductivity is a mean over directions, for the perfect lattice as it is at 0 K, whether or not that survives to this temperature.", "The force constants were fitted to the forces in 86 randomly displaced supercells, without the long-range forces of Born charges, which need a gap.", "In r²SCAN the crystal has no gap, or one of under 0.1 eV. Heat that electrons carry, which is most of a good metal's, is left out, and so is their scattering of phonons. In our test, InAs, InSb and black phosphorus, whose calculated gaps are under 0.1 eV, came within 13% of their measured conductivities. Cu, TiC and θ-TaN came within 15% of the lattice's part in published calculations that have that scattering, but W was 4 times as high. Al was about 2 to 3.5 times as high as published even without it.", "The strongest bonds set the cubic forces' share, which says little of a loosely held atom.", "The carriers' medians are weighted by the heat that each mode carries, and that of the free path needn't be the product of the other two. These medians follow whichever modes still carry the heat, so more scattering can raise them.", "Branches are counted from the lowest at each wavevector.", "The phonons' mesh has 10,143 wavevectors, and a listed mode's share of the heat is that of all its equivalent wavevectors together. The modes nearest Γ also stand for the longer waves that the mesh misses, so their shares, and those of the lowest frequencies, depend on the mesh.", "The grains' walls are taken to scatter every phonon.", "The heat capacity and the diffusivity too are the vibrations' alone.", "The supercells' electrons are smeared by 0.2 eV, which weakens any anomaly that comes from the Fermi surface.", "Wavevectors q are in the reciprocal axes of the conventional cell."], "caution": "Some of these results are doubtful; see the notes after them.", "values": {"conductivity_W_per_m_K": 48, "conductivity_by_axis_W_per_m_K": {"a": 39, "b": 39, "c": 67}, "isotopically_pure_conductivity_W_per_m_K": 56, "conductivity_in_100_nm_grains_W_per_m_K": 24, "lattice_thermal_diffusivity_mm2_per_s": 20, "isochoric_heat_capacity_MJ_per_m3_K": 2.43, "heat_carriers": {"median_free_path_nm": 99, "median_speed_km_per_s": 4.0, "median_lifetime_ps": 26, "percent_of_heat_capacity_that_carries_half_the_heat": 3.0}, "frequency_below_which_heat_is_carried_cm-1": {"50%": 116, "90%": 216}, "percent_of_heat_by_frequency_cm-1": {"0 to 50": 15, "50 to 100": 24, "100 to 150": 30, "150 to 200": 18, "200 to 250": 7, "250 to 300": 1, "300 to 350": 2, "over 350": 4}, "percent_of_heat_by_branch": {"1": 39, "2": 23, "3": 33, "4": 3, "5": 2, "6": 1}, "modes_that_carry_the_most_heat": [{"branch": 3, "at": "q = (0, 0, 1/23)", "equivalent_wavevectors": 2, "frequency_cm-1": 38, "speed_km_per_s": 8.3, "lifetime_ps": 820, "percent_of_heat": 5.3}, {"branch": 1, "at": "q = (1/21, 0, 1/23)", "equivalent_wavevectors": 12, "frequency_cm-1": 31, "speed_km_per_s": 4.2, "lifetime_ps": 280, "percent_of_heat": 2.7}, {"branch": 3, "at": "q = (1/21, 0, 0)", "equivalent_wavevectors": 6, "frequency_cm-1": 40, "speed_km_per_s": 7.0, "lifetime_ps": 150, "percent_of_heat": 2.5}, {"branch": 3, "at": "q = (1/21, 0, 1/23)", "equivalent_wavevectors": 12, "frequency_cm-1": 57, "speed_km_per_s": 7.8, "lifetime_ps": 47, "percent_of_heat": 1.6}, {"branch": 3, "at": "q = (1/21, 1/21, 0)", "equivalent_wavevectors": 6, "frequency_cm-1": 68, "speed_km_per_s": 6.7, "lifetime_ps": 130, "percent_of_heat": 1.4}, {"branch": 3, "at": "q = (1/21, 0, 2/23)", "equivalent_wavevectors": 12, "frequency_cm-1": 87, "speed_km_per_s": 7.9, "lifetime_ps": 50, "percent_of_heat": 1.4}, {"branch": 1, "at": "q = (1/21, 0, 0)", "equivalent_wavevectors": 6, "frequency_cm-1": 23, "speed_km_per_s": 4.0, "lifetime_ps": 230, "percent_of_heat": 1.2}, {"branch": 3, "at": "q = (2/21, 1/21, 1/23)", "equivalent_wavevectors": 24, "frequency_cm-1": 110, "speed_km_per_s": 6.5, "lifetime_ps": 26, "percent_of_heat": 0.9}], "heat_capacity_weighted_anharmonic_linewidth_percent_of_frequency": 0.34, "cubic_forces_at_classical_thermal_displacements_percent_of_harmonic": 12, "four_phonon_percent_of_heat_carrying_phonons_scattering": 2, "tunnelling_percent_of_conductivity": 0}, "structure": {"cell": {"a": 3.235, "c": 3.182}, "sites": [["Mo", "1a", 0, 0, 0], ["P", "1d", "1/3", "2/3", 0.5]], "relaxed_in": "r²SCAN", "starting_structure": "a measured one from the Crystallography Open Database"}, "ground_state": {"method": "r²SCAN", "program": "dft", "energy_above_hull_meV_per_atom": 0, "magnetic_order": "none"}, "notes_on_the_results": {"notes": ["Its phonons live so long that scattering by electrons, which is left out, may well dominate. So the conductivity may be several times too high, and fall too fast with temperature.", "The conductivity would be 3% higher without four-phonon scattering, and 4% lower in the relaxation-time approximation.", "Our own correction for the longest sound waves, which phono3py's mesh samples poorly, gives 6% of the conductivity.", "A separate calculation of its harmonic spectrum, by frozen waves, found no imaginary mode at its own wavevectors."]}, "run_times": {"this_property": ["Drawing of randomly displaced supercells: 2 s on 4 vCPUs (Intel Xeon).", "r²SCAN single point, 86 runs: from 7 s (18 atoms, 72 k-points) to 55 s (30 atoms, 144 k-points) on 16 vCPUs, summing to 25 min.", "r²SCAN single point, 4 runs: from 16 s (16 atoms, 72 k-points) to 41 s (18 atoms, 4×4×4 k-mesh) on 4 vCPUs, summing to 1.8 min.", "phono3py and FourPhonon, phonon Boltzmann transport with three-phonon scattering and randomly sampled four-phonon processes, after a fit of force constants to given forces (2 atoms, 10,143 three-phonon q-points): 7.4 min on 16 vCPUs (AMD EPYC).", "Together these used 8.9 vCPU-hours."]}}